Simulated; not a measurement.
{"formula": "Ca2Zn3Al5", "space_group": "P-4m2", "property": "orbital make-up of the electronic states", "method": {"name": "r²SCAN, with Löwdin's projections of the states", "program": "our DFT code", "known_error": "In our tests on 61 crystals, our DFT code and VASP agreed within 0.05 eV on a centre and 1 point on a share nine times in ten, but another choice of orbitals often changes a share by 10 to 60% of itself, and typically moves a centre by 0.1 eV, or by 0.3 for an early metal's d and 0.7 for a metal's p."}, "notes": ["Our DFT code projects the states on free atoms' orbitals, made orthogonal by Löwdin's method, and our own script averages over energy, so counts and shares are approximate.", "A shell's centre is the mean energy of the middle 80% of its filled states, over all its element's atoms, and its marks are the means around their 10% and 90% points. Its count includes its share of the bonds, so a formally empty shell has one too.", "In our tests against measurement (in arXiv:1505.05245 and arXiv:2007.11150), r²SCAN put the d states of Zn and Cd 1.6 to 3.2 eV too high.", "Energies are from the Fermi level, and states are counted down to −17 eV. A shell may have gaps between its marks, so its centre is a mean and needn't be a level. Weight in a distant band can pull a mark far out, and the centre too.", "Densities of states are of both spins, and are converged to about 5%, except beside narrow peaks and in dips. Those at the Fermi level are averaged over about 0.1 eV, so beside a steep edge they take in its tail.", "The rest of the states lies in shells that aren't named, such as most elements' outer s, or in no orbital, as between the atoms. Most metals' empty p shells aren't projected on, so their neighbours' counts and shares take in part of that weight.", "The empty d shell of Ca is projected on for the shares, and not for the counts.", "The d shell of Ca is wide enough to take in part of the neighbours' states, so its weight at the Fermi level can be too high."], "structure": {"cell": {"a": 4.146, "c": 11.424}, "sites": [["Ca", "2g", 0, 0.5, 0.2363], ["Zn", "1a", 0, 0, 0], ["Zn", "2g", 0, 0.5, 0.8661], ["Al", "1b", 0.5, 0.5, 0], ["Al", "1c", 0.5, 0.5, 0.5], ["Al", "1d", 0, 0, 0.5], ["Al", "2g", 0, 0.5, 0.6473]], "relaxed_in": "r²SCAN", "starting_structure": "a calculated one from the Alexandria database"}, "values": {"filled_shells": {"Zn 3d": {"electrons_per_atom": 10.0, "centre_eV": -7.45, "lower_mark_eV": -7.8, "upper_mark_eV": -7.0}, "Al 3p": {"electrons_per_atom": 2.7, "centre_eV": -2.99, "lower_mark_eV": -7.1, "upper_mark_eV": -0.6}}, "states_at_the_fermi_level_per_eV_per_atom": 0.27, "mean_states_per_eV_per_atom_in_ranges_from_the_fermi_level": {"−1.5 to 0 eV": 0.42, "−0.3 to 0 eV": 0.37, "0 to 0.3 eV": 0.23, "0 to 1.5 eV": 0.29}, "shares_at_the_fermi_level_percent": {"Al 3p": 48, "Ca 3d": 22, "Zn 3d": 1, "the rest": 29}, "states_at_the_fermi_level_per_eV_per_atom_of_its_element": {"Ca 3d": 0.3, "Zn 3d": 0.008, "Al 3p": 0.26}}, "ground_state": {"method": "r²SCAN", "program": "our DFT code", "energy_above_hull_meV_per_atom": 46, "magnetic_order": "none"}, "notes_on_the_results": {"notes": ["Within 1.5 eV of the Fermi level the density of states, per eV and atom and averaged over about 0.1 eV, is highest (0.50) at −0.85 eV. Within 1.5 eV of the Fermi level it is lowest (0.20) at +0.50 eV.", "The remaining notes are on the crystal's structure and ground state.", "Another structure of this formula, one from Alexandria in space group Ibam, lies 27 meV per atom below the crystal."]}, "run_times": {"this_property": ["Our DFT code, r²SCAN single point with density of states, 2 runs (10 atoms, 243 k-points, 1,536-point k-mesh for the density of states): 31 to 32 s each on 16 vCPUs (Intel Xeon).", "Of these, the runs added for the analysis of the shells (methods run: r²SCAN) used 8.3 vCPU-minutes.", "Of these, the runs added for the analysis of the Fermi level (methods run: r²SCAN) used 8.5 vCPU-minutes.", "A calculation may also rest on runs that weren't added for it."]}}